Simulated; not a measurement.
{"formula": "Pb(IO3)2", "space_group": "Pbcn", "property": "band gap", "method": {"name": "HSE06, without phonons or spin–orbit coupling, but for the values that name the coupling", "program": "dft", "known_error": "In our tests on 150 semiconductors to which it gave 1 to 4 eV, HSE06 missed the measured gap by 0.3 eV on average, and was up to about 1 eV too narrow in ionic ones."}, "notes": ["HSE06's band edges were sought on its k-mesh, at points where the ground state's bands lie at or near their edges, and where its own levels pointed to a narrower gap. So a place that symmetry doesn't fix is usually taken from those bands, and is only rough.", "The change that spin–orbit coupling makes to the gap is from HSE06 made self-consistent with it.", "HSE06's band edges weren't searched for again with the coupling, so its gap with that may really be narrower.", "In our tests on five halides of Tl or Pb, HSE06's gap with the coupling was 0.4 to 1.0 eV narrower than the measured one.", "Coordinates of k are in the reciprocal axes of the conventional cell."], "caution": "The crystal's structure or ground state is in some doubt; see the notes after the results.", "values": {"band_gap_eV": 3.79, "gap_type": "indirect", "valence_top_at": "near k = (0, 0, 0.33)", "conduction_bottom_at": "Γ", "least_direct_gap_eV": 3.95, "least_direct_gap_at": "Γ", "band_gap_with_spin_orbit_eV": 3.68, "least_direct_gap_with_spin_orbit_eV": 3.83}, "structure": {"cell": {"a": 16.692, "b": 5.52, "c": 6.013}, "sites": [["Pb", "4c", 0, 0.2464, 0.25], ["I", "8d", 0.1625, 0.2445, 0.7028], ["O", "8d", 0.0695, 0.1024, 0.6037], ["O", "8d", 0.113, 0.4057, 0.9312], ["O", "8d", 0.2087, 0.0059, 0.3538]], "relaxed_in": "r²SCAN+rVV10", "starting_structure": "a calculated one from the Materials Project"}, "ground_state": {"method": "r²SCAN+rVV10", "program": "dft", "energy_above_hull_meV_per_atom": 0, "band_gap_eV": 2.98, "band_gap_with_spin_orbit_eV": 2.87, "magnetic_order": "none"}, "notes_on_the_results": {"notes": ["The remaining notes are on the crystal's structure and ground state.", "The ground state's band edges weren't searched for again with spin–orbit coupling, so its gap with that may be too wide."]}, "run_times": {"this_property": ["HSE06 single point with band energies, 2 runs (36 atoms): 28 s (9 k-points, bands at 1 k-point) and 62 s (18 k-points, bands at 8 k-points) on 16 vCPUs (AMD EPYC).", "HSE06+SOC single point with band energies (36 atoms, 9 k-points, bands at 1 k-point): 1.7 min on 32 vCPUs (AMD EPYC).", "Together these used 77 vCPU-minutes."]}}